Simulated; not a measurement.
{"material": "amorphous Ti₈₅Pb₁₅ oxide", "nominal_atomic_percent": {"O": 64.91, "Pb": 5.26, "Ti": 29.82}, "how_its_cells_were_made": "The learned potential PET-MAD-S 1.6 cooled 6 melts of about 101 atoms (starting temperature 3000 to 3200 K) at 67 to 71 K/ps, with its pressure corrected to DFT's, to 45% of their starting temperature, and then to 300 K in a few ps. VASP, in r²SCAN+rVV10 without spin, then relaxed each glass's atoms and volume at 0 K. Springs kept the hot anions from pairing. So fast a quench leaves more disorder than a real glass has, and the composition may really crystallise or unmix.", "cell": "Number 1 of 6. One cell's values scatter about the glass's.", "atoms_in_the_cell": {"O": 65, "Pb": 5, "Ti": 30}, "structure": {"method": "A learned potential's quench, last relaxed in r²SCAN+rVV10 by our DFT code.", "cubic_cell_side_angstrom": 10.687, "positions_angstrom": {"O": [[5.32, 0.75, 5.03], [7.89, 8.84, 9.15], [4.26, 9.2, 6.12], [0.25, 1.07, 7.42], [2.7, 9.84, 4.07], [5.11, 7.23, 8.09], [10.65, 2.92, 4.85], [5.96, 6.25, 5.27], [2.31, 2.36, 4.12], [0.91, 5.64, 7.42], [1.97, 0.32, 9.8], [4.11, 4.34, 5.81], [6.07, 6.29, 2.42], [3.52, 6.35, 3.48], [9.08, 9.85, 0.86], [6.2, 0.15, 7.67], [5.22, 3.77, 0.91], [3.38, 6.94, 6.21], [1.54, 2.71, 1.18], [1.6, 3.29, 6.74], [10.03, 8.78, 3.39], [6.96, 5.25, 9.79], [1.49, 7.72, 4.15], [10.1, 7.85, 6.42], [1.73, 8.92, 6.98], [1.54, 4.83, 4.48], [6.1, 2.48, 9.41], [2.32, 7.57, 8.93], [2.59, 0.64, 6.53], [7.53, 1.77, 0.65], [4.12, 6.14, 0.54], [8.08, 4.45, 1.52], [3.29, 3.05, 9.68], [8.25, 1.4, 5.71], [5.66, 10.42, 10.41], [0.17, 0.42, 4.7], [7.05, 8.82, 2.54], [4.93, 3.85, 3.43], [8.31, 6.68, 3.51], [3.75, 4.93, 8.16], [8.24, 0.61, 3.06], [9.65, 5.38, 5.07], [1.8, 5.38, 10.06], [8.95, 7.35, 0.72], [6.2, 4.35, 7.43], [8.6, 3.51, 9.6], [2.73, 4.31, 2.3], [8.22, 3.38, 3.92], [10.16, 7.04, 9.21], [4.93, 8.54, 3.72], [4.47, 2.13, 7.25], [3.46, 8.78, 0.36], [10.2, 2.14, 2.45], [3.7, 9.98, 8.46], [0.98, 10.48, 1.95], [0.06, 9.4, 8.79], [7.54, 8.31, 5.27], [8.51, 0.93, 8.76], [10.65, 4.9, 2.59], [0.64, 3.24, 9.18], [3.57, 1.15, 0.95], [10.23, 1.35, 10.59], [9.42, 3.69, 7.29], [1.41, 6.97, 1.44], [8.16, 6.2, 7.25]], "Pb": [[8.47, 10.1, 6.85], [5.6, 10.64, 2.86], [10.24, 5.26, 0.12], [6.21, 7.41, 10.33], [6.31, 2.95, 5.28]], "Ti": [[0.9, 9.75, 3.65], [1.69, 6.25, 3.16], [8.75, 6.98, 5.66], [3.38, 8.24, 4.66], [8.96, 1.0, 1.39], [0.6, 7.56, 7.86], [8.86, 4.91, 3.2], [3.82, 10.34, 10.34], [3.44, 2.96, 0.79], [1.29, 1.68, 5.83], [0.12, 4.41, 6.14], [2.63, 7.0, 0.07], [4.77, 3.34, 8.42], [1.51, 10.44, 8.02], [9.39, 8.64, 9.96], [1.98, 4.4, 8.57], [6.77, 0.75, 9.3], [3.63, 8.21, 7.67], [6.46, 7.48, 3.9], [9.83, 2.34, 8.72], [8.76, 8.45, 2.18], [4.67, 5.29, 2.19], [0.95, 3.25, 2.99], [3.28, 3.98, 4.31], [4.6, 0.3, 6.59], [4.86, 5.85, 6.66], [9.19, 1.69, 4.28], [7.84, 4.73, 8.19], [7.07, 3.66, 0.26], [1.16, 1.0, 0.62]]}}, "density": {"method": "The volume that VASP's r²SCAN+rVV10 gave after the learned potential's quench.", "known_error": "It was 4% from the measured density (root mean square) in 45 oxide glasses and dense films.", "g_per_cm3": 4.78}, "thermal_conductivity": {"method": "Calculated by the harmonic theory of Allen and Feldman, in r²SCAN+rVV10 without spin, by our plane-wave PAW DFT code. That relaxed the cell's atoms again at its volume, to 0.003 eV/Å, and found its force constants by perturbation theory, at 500 eV and Γ. They were interpolated to 4×4×4 wavevectors, with the long-ranged forces of the Born charges. A mode's diffusivity sums its couplings to the others by the heat flux, and we gave that sum's delta function a Gaussian's standard deviation of 1.2 meV, which is four spacings of the lower half of the modes. The modes have Bose–Einstein statistics, and the structure is frozen at every temperature. Anharmonicity, the long free paths of sound waves, any electrons' heat and a film's interfaces are left out.", "known_error": "It usually reads low, and it failed its check on films. For about 55 bulk oxide glasses at room temperature, it gave a median 0.8 of the measured value, and 0.65 to 1.1 for eight in ten. About a quarter of those were measured as diffusivities, which we multiplied by our own heat capacities. For 19 oxide and nitride films the median was 0.8 too, but that range was 0.5 to 1.6, and it predicted the changes between one laboratory's films no better than assuming none. In–Zn and In–Ga–Zn oxides read 0.45 to 0.75, and no oxide of Hf or Zr could be checked. Other temperatures are nearly unchecked, and the cold values can be much lower still, as Si₃N₄'s was at 100 K.", "at_300_k_w_per_m_k": 0.956, "along_x_y_and_z_at_300_k_w_per_m_k": [0.981, 0.948, 0.938], "by_temperature_w_per_m_k": {"100 K": 0.42, "150 K": 0.623, "200 K": 0.772, "250 K": 0.879, "300 K": 0.956, "400 K": 1.05, "500 K": 1.11, "600 K": 1.14}}, "dielectric_response": {"method": "Perturbation theory in r²SCAN+rVV10 by our DFT code, on a shifted 2×2×2 mesh, with the ions' part from the harmonic modes at Γ. One soft mode can dominate that part in a cell.", "known_error": "These weren't themselves checked against measurements. In 356 oxide cells both constants were a median 2% above those of a method in VASP, whose static constant erred by about 25% against measured oxides. That one was 1.6 to 1.8 times too high for five of nine films with much La or Zr, and only 0.4 to 0.6 of the four highest measured constants, those of Nb₂O₅, SrTa₂O₆, LaLuO₃ and a bismuth borate.", "electronic_dielectric_constant": 5.47, "static_dielectric_constant": 32.3, "mean_born_charges_e": {"O": -2.67, "Pb": 3.51, "Ti": 5.2}}, "run_times": ["r²SCAN+rVV10 relaxation, perturbation theory with a field and Allen–Feldman sums in our DFT code (100 atoms): 596 s on 16 vCPUs (AMD EPYC)."]}